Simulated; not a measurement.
{"formula": "Tl2Sn2S3", "space_group": "C2/c", "property": "band gap under pressure", "method": {"name": "r²SCAN+rVV10, from cells of slightly less and more volume with the shape and atoms relaxed, at 0 K", "program": "dft", "known_error": "In our tests of r²SCAN on nine mostly stiff crystals without moments, the gap's dE/d ln V was on average 1.0 eV from the measured one and its dE/dP 7 meV per GPa, though a soft crystal's error per GPa can be many times that."}, "notes": ["The slopes leave out spin–orbit coupling, which can change them.", "The remaining notes are on the crystal's structure and ground state.", "Without spin–orbit coupling, a narrow gap in r²SCAN+rVV10 of a compound of Sb, Te, Hg or Tl can be too wide as well as too narrow."], "structure": {"cell": {"a": 14.218, "b": 7.952, "c": 7.044, "beta": 106.02}, "sites": [["Tl", "8f", 0.1181, 0.1061, 0.015], ["Sn", "8f", 0.1202, 0.369, 0.4569], ["S", "4e", 0, 0.5877, 0.25], ["S", "8f", 0.2262, 0.4186, 0.1874]], "relaxed_in": "r²SCAN+rVV10", "starting_structure": "a calculated one from the Materials Project"}, "values": {"gap_slope_with_pressure_meV_per_GPa": -115, "gap_slope_with_log_volume_eV": 2.73, "least_direct_gap_slope_with_log_volume_eV": 2.4, "hydrostatic_bulk_modulus_GPa": 23.7}, "ground_state": {"method": "r²SCAN+rVV10", "program": "dft", "energy_above_hull_meV_per_atom": 0, "band_gap_eV": 0.82, "band_gap_with_spin_orbit_eV": 0.75, "magnetic_order": "none"}, "notes_on_the_results": {"notes": ["With 2% less and more volume (steps of 0.02 in ln V), and the shape and atoms relaxed, the pressure changes by +0.50 and −0.44 GPa, which is a bulk modulus of 23.7 GPa. Each 1% of volume changes a by 0.38%, b by 0.43% and c by 0.23%, and the angles too.", "The r²SCAN+rVV10 gap changes by −54 meV when squeezed and by +55 meV when stretched, so dE/d ln V is 2.73 eV and dE/dP is −115.0 meV per GPa.", "The least direct gap changes by −48 meV when squeezed and by +48 meV when stretched, so its dE/d ln V is 2.40 eV and its dE/dP is −101.4 meV per GPa."]}, "run_times": {"this_property": ["r²SCAN+rVV10 relaxation in a fixed cell, 9 runs (14 atoms, 120 k-points): from 11 s (1 step) to 35 s (6 steps) on 16 vCPUs (AMD EPYC), summing to 3.5 min.", "r²SCAN+rVV10 single point with band energies, 3 runs (14 atoms, 72 k-points): from 10 s to 12 s (both of those: bands at 47 k-points) on 16 vCPUs (AMD EPYC), summing to 34 s.", "Together these used 66 vCPU-minutes."]}}